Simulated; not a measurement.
{"material": "NiSb on O-terminated diamond(111)", "family": "contacts to diamond", "design": {"semiconductor": "diamond", "face": "(111)", "contact": "NiSb", "termination": "O"}, "name": "NiSb on O-terminated diamond(111)", "semiconductor": "diamond", "semiconductor_face": "(111)", "contact": "NiSb", "contact_structure": "NiAs type", "contact_space_group": "P6_3/mmc", "spin": "none, so any magnetic order is left out", "terminating_element": "O", "segregated_element": null, "method": "Periodic cells of alternating semiconductor and contact, each with two interfaces and its own orientation of the contact, which takes the strain. The learned potential PET-MAD chose each cell's endings and arrangement. Our DFT code then relaxed all but the semiconductor's middle in r²SCAN (PAW, 480 eV). A barrier joins r²SCAN's Fermi level to the bulk's HSE06 band edges through the electrostatic potential in that middle, with spin–orbit coupling in the valence edge. It and the interface energy are means of the cell's two interfaces. The interface energy is against the bulk semiconductor and the strained contact, whose strain energy is the learned potential's, at the chemical potentials given, which are in the middle of any range that is left free, and against the pure element for any added atoms. That with no reservoir has each cell at the potentials that favour it least, of those that the two crystals allow. A relaxation has settled once its forces are under 0.12 eV/Å and the next step promises under 0.03 eV, or once they are under 0.35 eV/Å and two steps have gained under 0.03 eV.", "check_against_measurements": {"summary": "This method failed its comparison with measurements on such contacts. Against published hole barriers of 38 contacts on bare or terminated diamond, it was 0.62 eV off (root mean square), and 0.31 eV too high on average. The difference between two contacts or terminations was 0.66 eV off, which ties with the 0.67 eV of predicting none. Compounds and interface energies are unchecked. That comparison came before terminated faces were made to keep their order, and a rerun of most of those cases was no better. The calculated gap is 5.30 eV, against a measured 5.47 (as quoted by Baumann and Nemanich, Journal of Applied Physics 83, 2072, 1998). So these values are this method's, and aren't known to be a real contact's.", "properties": {}}, "notes": ["the interface energy includes the added atoms' binding, against their own gas or crystal, so it can be negative", "every interface is clean and at 0 K; the search lets the outer 3 to 4 Å of each crystal mix, which for a reactive metal can take up most or all of the contact, as that may be only 11 Å thick", "the search is short and can miss the lowest arrangement, and the barriers have no image lowering or band bending", "the k-mesh is shifted to leave out the zone's centre, so states at a band's very edge aren't sampled; a negative barrier means that the Fermi level lies in the band, and its size is rough", "VASP supplied the band edges' small steps from the k-mesh to the true extrema, and the spin–orbit shift", "each face has one terminating atom for each of its outer atoms, and the search favoured arrangements that keep that layer on it under the contact"], "electron_barrier_eV": 4.21, "hole_barrier_eV": 1.08, "hse06_band_gap_eV": 5.3, "interface_energy_J_per_m2": -1.32, "interface_energy_with_no_reservoir_J_per_m2": -1.16, "values_are": "means over the cells", "cells_without_a_result": 0, "barrier_standard_error_eV": 0.37, "barrier_standard_error_is": "from the 0.52 eV by which such a contact's cells usually scatter", "chemical_potentials_against_the_elements_eV": {"C": 0.0, "Ni": -0.25, "Sb": -0.25}, "cells": [{"contact_face": "(0001)", "contact_strains_percent": [-2.2, -2.2], "area_angstrom2": 38.4, "formula": "C140Ni15O14Sb18", "electron_barrier_eV": 4.22, "hole_barrier_eV": 1.08, "interface_energy_J_per_m2": -1.34, "k_mesh": [6, 6, 1], "largest_force_eV_per_angstrom": 0.284, "relaxation_settled": true, "thickest_mixed_layer_angstrom": 0.0, "contact_atoms": 33, "contact_atoms_over_3.6_angstrom_from_the_semiconductors": 27, "structure_from_the_learned_potential": {"lattice_angstrom": [[-1.259, 6.541, 0.0], [-5.035, -4.361, 0.0], [2.081, 0.664, 38.178]], "species": ["Sb", "Sb", "Sb", "Ni", "Ni", "Ni", "Sb", "Sb", "Sb", "O", "O", "O", "O", "O", "O", "O", "C", "C", "C", "C", "C", "C", "C", "C", "C", "C", "C", "C", "C", "C", "C", "C", "C", "C", "C", "C", "C", "C", "C", "C", "C", "C", "C", "C", "C", "C", "C", "C", "C", "C", "C", "C", "C", "C", "C", "C", "C", "C", "C", "C", "C", "C", "C", "C", "C", "C", "C", "C", "C", "C", "C", "C", "C", "C", "C", "C", "C", "C", "C", "C", "C", "C", "C", "C", "C", "C", "C", "C", "C", "C", "C", "C", "C", "C", "C", "C", "C", "C", "C", "C", "C", "C", "C", "C", "C", "C", "C", "C", "C", "C", "C", "C", "C", "C", "C", "C", "C", "C", "C", "C", "C", "C", "C", "C", "C", "C", "C", "C", "C", "C", "C", "C", "C", "C", "C", "C", "C", "C", "C", "C", "C", "C", "C", "C", "C", "C", "C", "C", "C", "C", "C", "C", "C", "C", "C", "C", "O", "O", "O", "O", "O", "O", "O", "Sb", "Sb", "Sb", "Ni", "Ni", "Ni", "Sb", "Sb", "Sb", "Ni", "Ni", "Ni", "Sb", "Sb", "Sb", "Ni", "Ni", "Ni", "Sb", "Sb", "Sb", "Ni", "Ni", "Ni"], "cartesian_positions_angstrom": [[-3.361, 2.943, -16.197], [-4.588, -0.695, -16.2], [-0.832, 0.009, -16.193], [-2.968, 0.745, -14.896], [-4.159, -2.916, -14.893], [-1.651, 4.429, -14.892], [-1.251, 2.209, -13.759], [-5.031, 1.452, -13.158], [-2.513, -1.451, -13.143], [-5.004, -0.084, -11.924], [-0.08, 0.007, -11.921], [-3.718, 2.246, -11.921], [-2.54, 0.075, -11.92], [-3.828, -2.228, -11.918], [-2.441, 4.336, -11.919], [-1.263, 2.164, -11.878], [-5.027, -0.0, -10.538], [-3.779, 2.189, -10.537], [-1.259, 2.177, -10.53], [-1.263, 6.537, -10.536], [-2.518, -0.0, -10.535], [-3.774, -2.175, -10.533], [-2.517, 4.361, -10.534], [-3.774, 0.731, -10.012], [-1.256, 5.084, -10.011], [-5.039, 2.911, -10.012], [-2.52, 2.907, -10.003], [-2.514, -1.452, -10.01], [-1.26, 0.721, -9.999], [-5.035, -1.451, -10.007], [-2.52, 2.905, -8.47], [-3.778, 0.728, -8.477], [-5.037, -1.448, -8.474], [-2.522, -1.454, -8.473], [-1.251, 5.094, -8.474], [-1.253, 0.724, -8.468], [-5.036, 2.906, -8.476], [-3.778, 3.633, -7.951], [-3.778, -0.725, -7.952], [-2.518, 1.449, -7.956], [-5.032, -2.903, -7.954], [-1.26, 3.64, -7.96], [-1.259, -0.732, -7.954], [-5.03, 1.456, -7.949], [-5.041, -2.909, -6.416], [-3.778, -0.728, -6.414], [-3.775, 3.634, -6.412], [-2.514, 1.456, -6.418], [-1.262, 3.635, -6.421], [-1.261, -0.725, -6.416], [-5.038, 1.453, -6.412], [-2.52, 0.002, -5.906], [-0.002, -0.001, -5.9], [-3.78, -2.185, -5.907], [-2.518, 4.364, -5.901], [-5.039, -0.002, -5.903], [-1.259, 2.184, -5.899], [-3.775, 2.178, -5.905], [-2.521, -0.0, -4.366], [-0.003, -0.001, -4.36], [-5.034, -0.0, -4.362], [-3.776, -2.179, -4.367], [-2.52, 4.36, -4.362], [-1.261, 2.182, -4.359], [-3.782, 2.182, -4.365], [-5.035, -1.454, -3.851], [-1.26, 5.087, -3.851], [-3.776, 0.729, -3.85], [-5.04, 2.91, -3.85], [-1.262, 0.727, -3.851], [-2.521, 2.906, -3.851], [-2.519, -1.453, -3.85], [-5.036, -1.454, -2.313], [-1.259, 5.088, -2.313], [-3.777, 0.727, -2.313], [-5.036, 2.907, -2.313], [-1.259, 0.727, -2.313], [-2.518, 2.907, -2.313], [-2.518, -1.454, -2.313], [-3.777, -0.727, -1.799], [-5.036, 1.454, -1.799], [-2.518, 1.454, -1.799], [-3.777, 3.634, -1.799], [-5.036, -2.907, -1.799], [-1.259, 3.634, -1.799], [-1.259, -0.727, -1.799], [-3.777, -0.727, -0.257], [-5.036, 1.454, -0.257], [-2.518, 1.454, -0.257], [-3.777, 3.634, -0.257], [-5.036, -2.907, -0.257], [-1.259, 3.634, -0.257], [-1.259, -0.727, -0.257], [-2.518, 0.0, 0.257], [-3.777, 2.18, 0.257], [-1.259, 2.18, 0.257], [-2.518, 4.361, 0.257], [-3.777, -2.18, 0.257], [-5.036, 0.0, 0.257], [-1.259, 6.541, 0.257], [-2.518, 0.0, 1.799], [-3.777, 2.18, 1.799], [-1.259, 2.18, 1.799], [-2.518, 4.361, 1.799], [-3.777, -2.18, 1.799], [-5.036, 0.0, 1.799], [-1.259, 6.541, 1.799], [-1.259, 0.727, 2.313], [-2.518, 2.907, 2.313], [-5.036, -1.454, 2.313], [-1.259, 5.088, 2.313], [-2.518, -1.454, 2.313], [-3.777, 0.727, 2.313], [-5.036, 2.907, 2.313], [-1.26, 0.729, 3.85], [-2.515, 2.906, 3.851], [-5.034, -1.452, 3.849], [-1.257, 5.09, 3.85], [-2.519, -1.458, 3.851], [-3.78, 0.725, 3.851], [-5.035, 2.906, 3.85], [-5.034, -2.906, 4.359], [-3.776, -0.728, 4.367], [-1.261, -0.727, 4.358], [-5.036, 1.454, 4.366], [-1.256, 3.636, 4.36], [-3.776, 3.63, 4.365], [-2.52, 1.452, 4.363], [-3.776, -0.731, 5.906], [-5.043, -2.908, 5.898], [-2.518, 1.459, 5.903], [-1.258, -0.726, 5.898], [-3.776, 3.638, 5.904], [-1.259, 3.636, 5.897], [-5.038, 1.448, 5.905], [-5.038, -0.004, 6.422], [0.001, -0.002, 6.418], [-2.517, 0.002, 6.415], [-3.78, 2.182, 6.415], [-2.515, 4.361, 6.418], [-3.783, -2.186, 6.42], [-1.259, 2.186, 6.421], [-5.036, 0.004, 7.957], [-6.3, 2.174, 7.95], [-3.772, 2.181, 7.947], [-2.52, 0.004, 7.951], [-3.777, -2.181, 7.952], [-2.523, 4.362, 7.954], [-1.258, 2.179, 7.956], [-1.262, 0.725, 8.477], [-3.776, 0.728, 8.477], [-5.038, 2.901, 8.473], [-2.521, -1.447, 8.476], [-2.515, 2.904, 8.483], [-5.033, -1.45, 8.48], [-1.267, 5.085, 8.488], [-5.029, 2.915, 9.822], [-1.203, 0.778, 9.865], [-3.85, 0.758, 9.866], [-2.573, 2.838, 9.87], [-2.504, -1.525, 9.865], [-4.953, -1.469, 9.868], [-1.283, 5.163, 9.876], [-2.521, -0.001, 11.086], [-1.261, 3.626, 11.096], [-5.046, 2.872, 11.701], [-4.631, 0.653, 12.832], [-0.878, 1.437, 12.835], [-3.332, 4.337, 12.84], [-4.204, -1.473, 14.133], [-2.931, 2.138, 14.14], [-1.703, 5.772, 14.142], [-3.397, 4.3, 15.454], [-4.632, 0.726, 15.449], [-0.809, 1.409, 15.452], [-1.266, 3.599, 16.731], [-2.526, -0.035, 16.732], [-5.043, 2.872, 16.79], [-3.348, 4.328, 18.059], [-4.623, 0.691, 18.059], [-0.863, 1.415, 18.059], [-2.946, 2.144, 19.388], [-4.205, -1.49, 19.331], [-1.687, 5.778, 19.385], [-3.403, 4.332, 20.667], [-4.617, 0.656, 20.67], [-0.818, 1.441, 20.667]]}, "structure_relaxed_in_r2scan": {"lattice_angstrom": [[-1.259, 6.541, 0.0], [-5.035, -4.361, 0.0], [2.151, 0.678, 38.173]], "species": ["Sb", "Sb", "Sb", "Ni", "Ni", "Ni", "Sb", "Sb", "Sb", "O", "O", "O", "O", "O", "O", "O", "C", "C", "C", "C", "C", "C", "C", "C", "C", "C", "C", "C", "C", "C", "C", "C", "C", "C", "C", "C", "C", "C", "C", "C", "C", "C", "C", "C", "C", "C", "C", "C", "C", "C", "C", "C", "C", "C", "C", "C", "C", "C", "C", "C", "C", "C", "C", "C", "C", "C", "C", "C", "C", "C", "C", "C", "C", "C", "C", "C", "C", "C", "C", "C", "C", "C", "C", "C", "C", "C", "C", "C", "C", "C", "C", "C", "C", "C", "C", "C", "C", "C", "C", "C", "C", "C", "C", "C", "C", "C", "C", "C", "C", "C", "C", "C", "C", "C", "C", "C", "C", "C", "C", "C", "C", "C", "C", "C", "C", "C", "C", "C", "C", "C", "C", "C", "C", "C", "C", "C", "C", "C", "C", "C", "C", "C", "C", "C", "C", "C", "C", "C", "C", "C", "C", "C", "C", "C", "C", "C", "O", "O", "O", "O", "O", "O", "O", "Sb", "Sb", "Sb", "Ni", "Ni", "Ni", "Sb", "Sb", "Sb", "Ni", "Ni", "Ni", "Sb", "Sb", "Sb", "Ni", "Ni", "Ni", "Sb", "Sb", "Sb", "Ni", "Ni", "Ni"], "cartesian_positions_angstrom": [[-3.41, 2.913, -16.148], [-4.639, -0.712, -16.205], [-0.85, 0.004, -16.202], [-2.994, 0.654, -14.87], [-4.183, -2.895, -14.886], [-1.742, 4.441, -14.873], [-1.283, 2.188, -13.755], [-5.038, 1.457, -13.223], [-2.516, -1.45, -13.179], [-5.025, -0.065, -11.945], [-0.068, 0.023, -11.943], [-3.732, 2.234, -11.939], [-2.532, 0.067, -11.914], [-3.836, -2.216, -11.929], [-2.463, 4.339, -11.919], [-1.264, 2.196, -11.874], [-5.016, -0.014, -10.571], [-3.763, 2.168, -10.567], [-1.241, 2.169, -10.545], [-1.248, 6.526, -10.571], [-2.5, -0.016, -10.548], [-3.758, -2.196, -10.559], [-2.508, 4.347, -10.549], [-3.772, 0.729, -10.021], [-1.257, 5.089, -10.023], [-5.037, 2.905, -10.023], [-2.52, 2.906, -10.015], [-2.52, -1.452, -10.019], [-1.254, 0.73, -10.013], [-5.028, -1.45, -10.015], [-2.519, 2.907, -8.482], [-3.773, 0.725, -8.485], [-5.028, -1.45, -8.484], [-2.513, -1.456, -8.486], [-1.261, 5.086, -8.485], [-1.254, 0.725, -8.481], [-5.034, 2.906, -8.484], [-3.776, 3.636, -7.964], [-3.771, -0.726, -7.965], [-2.516, 1.454, -7.968], [-5.034, -2.902, -7.967], [-1.256, 3.635, -7.966], [-1.26, -0.724, -7.965], [-5.036, 1.452, -7.966], [-5.036, -2.908, -6.425], [-3.773, -0.727, -6.426], [-3.775, 3.636, -6.424], [-2.516, 1.456, -6.427], [-1.256, 3.632, -6.424], [-1.26, -0.73, -6.425], [-5.035, 1.454, -6.42], [-2.516, 0.002, -5.912], [-0.003, -0.001, -5.909], [-3.775, -2.18, -5.91], [-2.514, 4.359, -5.909], [-5.031, -0.003, -5.91], [-1.258, 2.18, -5.907], [-3.775, 2.184, -5.909], [-2.517, -0.002, -4.371], [-0.0, -0.001, -4.367], [-5.033, 0.0, -4.368], [-3.776, -2.178, -4.368], [-2.518, 4.361, -4.368], [-1.26, 2.181, -4.365], [-3.777, 2.18, -4.366], [-5.035, -1.453, -3.854], [-1.256, 5.085, -3.854], [-3.774, 0.726, -3.855], [-5.036, 2.909, -3.855], [-1.26, 0.725, -3.854], [-2.519, 2.908, -3.853], [-2.516, -1.454, -3.853], [-5.036, -1.454, -2.313], [-1.259, 5.088, -2.313], [-3.777, 0.727, -2.313], [-5.036, 2.907, -2.313], [-1.259, 0.727, -2.313], [-2.518, 2.907, -2.313], [-2.518, -1.454, -2.313], [-3.777, -0.727, -1.799], [-5.036, 1.454, -1.799], [-2.518, 1.454, -1.799], [-3.777, 3.634, -1.799], [-5.036, -2.907, -1.799], [-1.259, 3.634, -1.799], [-1.259, -0.727, -1.799], [-3.777, -0.727, -0.257], [-5.036, 1.454, -0.257], [-2.518, 1.454, -0.257], [-3.777, 3.634, -0.257], [-5.036, -2.907, -0.257], [-1.259, 3.634, -0.257], [-1.259, -0.727, -0.257], [-2.518, 0.0, 0.257], [-3.777, 2.18, 0.257], [-1.259, 2.18, 0.257], [-2.518, 4.361, 0.257], [-3.777, -2.18, 0.257], [-5.036, 0.0, 0.257], [-1.259, 6.541, 0.257], [-2.518, 0.0, 1.799], [-3.777, 2.18, 1.799], [-1.259, 2.18, 1.799], [-2.518, 4.361, 1.799], [-3.777, -2.18, 1.799], [-5.036, 0.0, 1.799], [-1.259, 6.541, 1.799], [-1.259, 0.727, 2.313], [-2.518, 2.907, 2.313], [-5.036, -1.454, 2.313], [-1.259, 5.088, 2.313], [-2.518, -1.454, 2.313], [-3.777, 0.727, 2.313], [-5.036, 2.907, 2.313], [-1.258, 0.724, 3.855], [-2.52, 2.905, 3.853], [-5.036, -1.452, 3.855], [-1.259, 5.084, 3.853], [-2.521, -1.453, 3.854], [-3.777, 0.727, 3.852], [-5.037, 2.909, 3.855], [-5.037, -2.906, 4.37], [-3.778, -0.724, 4.37], [-1.258, -0.732, 4.367], [-5.036, 1.453, 4.367], [-1.262, 3.631, 4.372], [-3.776, 3.635, 4.369], [-2.516, 1.451, 4.368], [-3.78, -0.719, 5.909], [-5.03, -2.91, 5.91], [-2.516, 1.452, 5.909], [-1.262, -0.728, 5.907], [-3.779, 3.634, 5.91], [-1.259, 3.635, 5.914], [-5.036, 1.456, 5.909], [-5.039, 0.006, 6.43], [-0.006, -0.0, 6.426], [-2.52, 0.002, 6.43], [-3.773, 2.183, 6.427], [-2.521, 4.362, 6.43], [-3.779, -2.169, 6.424], [-1.255, 2.18, 6.425], [-5.04, 0.0, 7.966], [-6.302, 2.181, 7.957], [-3.778, 2.18, 7.957], [-2.518, 0.003, 7.964], [-3.78, -2.178, 7.957], [-2.522, 4.361, 7.966], [-1.258, 2.182, 7.963], [-1.276, 0.744, 8.5], [-3.792, 0.741, 8.495], [-5.054, 2.922, 8.486], [-2.535, -1.434, 8.492], [-2.534, 2.918, 8.501], [-5.048, -1.436, 8.512], [-1.279, 5.106, 8.512], [-5.019, 2.904, 9.815], [-1.208, 0.757, 9.87], [-3.831, 0.752, 9.865], [-2.562, 2.853, 9.873], [-2.503, -1.515, 9.859], [-4.959, -1.47, 9.884], [-1.27, 5.161, 9.886], [-2.524, -0.004, 11.124], [-1.259, 3.632, 11.159], [-5.027, 2.89, 11.697], [-4.57, 0.635, 12.815], [-0.87, 1.431, 12.826], [-3.315, 4.421, 12.812], [-4.203, -1.471, 14.144], [-2.903, 2.164, 14.088], [-1.674, 5.787, 14.15], [-3.348, 4.286, 15.432], [-4.598, 0.736, 15.435], [-0.778, 1.425, 15.46], [-1.222, 3.599, 16.76], [-2.475, -0.044, 16.71], [-4.981, 2.868, 16.8], [-3.332, 4.362, 18.066], [-4.602, 0.695, 18.058], [-0.835, 1.39, 18.049], [-2.944, 2.153, 19.355], [-4.221, -1.478, 19.316], [-1.691, 5.796, 19.405], [-3.387, 4.329, 20.654], [-4.601, 0.656, 20.68], [-0.817, 1.466, 20.684]]}}, {"contact_face": "(0001)", "contact_strains_percent": [-3.9, -3.9], "area_angstrom2": 49.4, "formula": "C180Ni20O18Sb24", "electron_barrier_eV": 4.21, "hole_barrier_eV": 1.09, "interface_energy_J_per_m2": -1.31, "k_mesh": [4, 4, 1], "largest_force_eV_per_angstrom": 0.257, "relaxation_settled": true, "thickest_mixed_layer_angstrom": 0.0, "contact_atoms": 44, "contact_atoms_over_3.6_angstrom_from_the_semiconductors": 36, "structure_from_the_learned_potential": {"lattice_angstrom": [[7.553, 0.0, 0.0], [-3.777, 6.541, 0.0], [-1.274, 0.944, 38.451]], "species": ["Sb", "Sb", "Sb", "Sb", "Ni", "Ni", "Ni", "Ni", "Sb", "Sb", "Sb", "Sb", "O", "O", "O", "O", "O", "O", "O", "O", "O", "C", "C", "C", "C", "C", "C", "C", "C", "C", "C", "C", "C", "C", "C", "C", "C", "C", "C", "C", "C", "C", "C", "C", "C", "C", "C", "C", "C", "C", "C", "C", "C", "C", "C", "C", "C", "C", "C", "C", "C", "C", "C", "C", "C", "C", "C", "C", "C", "C", "C", "C", "C", "C", "C", "C", "C", "C", "C", "C", "C", "C", "C", "C", "C", "C", "C", "C", "C", "C", "C", "C", "C", "C", "C", "C", "C", "C", "C", "C", "C", "C", "C", "C", "C", "C", "C", "C", "C", "C", "C", "C", "C", "C", "C", "C", "C", "C", "C", "C", "C", "C", "C", "C", "C", "C", "C", "C", "C", "C", "C", "C", "C", "C", "C", "C", "C", "C", "C", "C", "C", "C", "C", "C", "C", "C", "C", "C", "C", "C", "C", "C", "C", "C", "C", "C", "C", "C", "C", "C", "C", "C", "C", "C", "C", "C", "C", "C", "C", "C", "C", "C", "C", "C", "C", "C", "C", "C", "C", "C", "C", "C", "C", "C", "C", "C", "C", "C", "C", "C", "C", "C", "C", "C", "C", "C", "C", "C", "C", "C", "C", "O", "O", "O", "O", "O", "O", "O", "O", "O", "Sb", "Sb", "Sb", "Sb", "Ni", "Ni", "Ni", "Ni", "Sb", "Sb", "Sb", "Sb", "Ni", "Ni", "Ni", "Ni", "Sb", "Sb", "Sb", "Sb", "Ni", "Ni", "Ni", "Ni", "Sb", "Sb", "Sb", "Sb", "Ni", "Ni", "Ni", "Ni"], "cartesian_positions_angstrom": [[4.823, 4.236, -16.301], [2.975, 0.968, -16.285], [1.066, 4.193, -16.232], [6.748, 0.977, -16.212], [-0.854, 5.322, -14.925], [1.114, 1.98, -14.914], [4.835, 2.119, -14.914], [3.012, 5.28, -14.897], [1.092, 6.429, -13.742], [-2.631, 6.466, -13.316], [-1.183, 3.47, -13.172], [2.636, 3.021, -13.164], [5.005, 4.386, -11.979], [2.576, 0.013, -11.947], [1.249, 2.16, -11.948], [0.064, 4.375, -11.936], [3.859, 2.159, -11.926], [2.512, 4.47, -11.902], [7.448, 0.016, -11.884], [6.313, 2.063, -11.879], [5.045, 0.025, -11.874], [2.509, 0.008, -10.555], [-2.509, 4.365, -10.555], [1.267, 2.183, -10.544], [0.003, 4.354, -10.546], [3.78, 2.18, -10.537], [1.25, 6.538, -10.53], [2.517, 4.368, -10.526], [-0.001, 0.002, -10.522], [-1.255, 2.174, -10.512], [-1.257, 5.089, -10.033], [1.257, 0.728, -10.021], [5.036, 2.911, -10.018], [3.784, 5.085, -10.015], [0.005, 2.906, -10.014], [3.773, 0.727, -10.012], [2.522, 2.911, -10.023], [1.257, 5.086, -10.007], [6.292, 0.722, -9.99], [-1.258, 5.089, -8.484], [5.036, 2.911, -8.477], [3.782, 5.085, -8.48], [1.259, 0.728, -8.478], [0.003, 2.907, -8.477], [3.773, 0.727, -8.477], [1.254, 5.087, -8.475], [2.52, 2.908, -8.48], [6.292, 0.725, -8.467], [-2.516, 5.813, -7.962], [-0.002, 5.816, -7.956], [0.0, 1.454, -7.954], [-1.257, 3.636, -7.961], [5.033, 1.454, -7.954], [1.26, 3.634, -7.957], [3.778, 3.636, -7.958], [2.518, 5.811, -7.957], [2.516, 1.455, -7.961], [0.002, 1.453, -6.417], [-2.514, 5.814, -6.42], [-0.0, 5.815, -6.417], [-1.257, 3.635, -6.42], [5.037, 1.453, -6.417], [1.262, 3.633, -6.419], [3.776, 3.632, -6.42], [2.518, 5.814, -6.419], [2.515, 1.455, -6.424], [-2.518, 4.359, -5.908], [7.557, -0.001, -5.905], [6.296, 2.181, -5.907], [2.519, 4.36, -5.902], [3.775, 2.177, -5.906], [0.002, 4.36, -5.907], [2.519, 0.004, -5.907], [1.26, 2.181, -5.903], [5.035, -0.0, -5.903], [-3.776, 6.542, -4.366], [5.035, 4.361, -4.366], [2.518, 4.36, -4.363], [6.296, 2.177, -4.367], [3.778, 2.179, -4.365], [1.258, 2.179, -4.365], [2.52, 0.0, -4.367], [0.004, 4.363, -4.366], [5.037, 0.002, -4.366], [5.039, 2.906, -3.85], [3.776, 5.089, -3.85], [6.295, 0.724, -3.85], [-0.0, 2.908, -3.852], [-1.257, 5.088, -3.852], [1.26, 0.726, -3.852], [2.517, 2.906, -3.849], [1.262, 5.091, -3.85], [3.779, 0.724, -3.849], [5.036, 2.907, -2.313], [3.777, 5.088, -2.313], [6.294, 0.727, -2.313], [0.0, 2.907, -2.313], [-1.259, 5.088, -2.313], [1.259, 0.727, -2.313], [2.518, 2.907, -2.313], [1.259, 5.088, -2.313], [3.777, 0.727, -2.313], [-1.259, 3.634, -1.799], [-2.518, 5.814, -1.799], [0.0, 1.454, -1.799], [1.259, 3.634, -1.799], [0.0, 5.814, -1.799], [2.518, 1.454, -1.799], [3.777, 3.634, -1.799], [2.518, 5.814, -1.799], [5.036, 1.454, -1.799], [-1.259, 3.634, -0.257], [-2.518, 5.814, -0.257], [0.0, 1.454, -0.257], [1.259, 3.634, -0.257], [0.0, 5.814, -0.257], [2.518, 1.454, -0.257], [3.777, 3.634, -0.257], [2.518, 5.814, -0.257], [5.036, 1.454, -0.257], [0.0, 4.361, 0.257], [-1.259, 6.541, 0.257], [1.259, 2.18, 0.257], [2.518, 4.361, 0.257], [1.259, 6.541, 0.257], [3.777, 2.18, 0.257], [5.036, 4.361, 0.257], [0.0, 0.0, 0.257], [-1.259, 2.18, 0.257], [0.0, 4.361, 1.799], [-1.259, 6.541, 1.799], [1.259, 2.18, 1.799], [2.518, 4.361, 1.799], [1.259, 6.541, 1.799], [3.777, 2.18, 1.799], [5.036, 4.361, 1.799], [0.0, 0.0, 1.799], [-1.259, 2.18, 1.799], [1.259, 5.088, 2.313], [3.777, 0.727, 2.313], [2.518, 2.907, 2.313], [3.777, 5.088, 2.313], [6.294, 0.727, 2.313], [5.036, 2.907, 2.313], [-1.259, 5.088, 2.313], [1.259, 0.727, 2.313], [0.0, 2.907, 2.313], [1.262, 5.091, 3.85], [3.779, 0.725, 3.849], [2.518, 2.906, 3.849], [3.777, 5.089, 3.856], [6.295, 0.728, 3.852], [5.038, 2.905, 3.85], [-1.261, 5.091, 3.85], [1.261, 0.726, 3.852], [-0.001, 2.904, 3.846], [1.257, 3.634, 4.362], [2.517, 5.818, 4.366], [-1.257, 3.635, 4.362], [2.521, 1.452, 4.362], [0.001, 5.813, 4.363], [3.778, 3.632, 4.364], [-2.517, 5.816, 4.365], [0.002, 1.454, 4.365], [5.036, 1.452, 4.364], [1.262, 3.634, 5.902], [-2.515, 5.814, 5.901], [3.774, 3.63, 5.901], [2.525, 1.452, 5.901], [-1.259, 3.638, 5.902], [-0.001, 1.455, 5.906], [2.518, 5.817, 5.906], [-0.001, 5.817, 5.903], [5.034, 1.451, 5.905], [5.029, 4.362, 6.407], [3.78, 2.177, 6.42], [0.004, 4.36, 6.418], [2.517, 4.365, 6.413], [1.263, 2.178, 6.419], [3.778, 6.542, 6.416], [-1.26, 2.182, 6.421], [2.52, 0.001, 6.421], [1.258, 6.54, 6.425], [5.032, 4.362, 7.926], [2.518, 4.362, 7.943], [-0.002, 4.356, 7.952], [3.78, 2.174, 7.951], [-0.002, 0.006, 7.953], [1.263, 2.176, 7.959], [2.517, -0.001, 7.958], [-1.254, 2.181, 7.962], [5.037, 0.001, 7.972], [-1.262, 5.078, 8.45], [5.038, 2.911, 8.458], [2.523, 2.909, 8.465], [3.772, 5.093, 8.466], [0.01, 2.901, 8.487], [1.261, 0.724, 8.482], [1.253, 5.08, 8.48], [6.294, 0.736, 8.499], [3.778, 0.722, 8.494], [3.804, 5.102, 9.814], [-1.348, 5.016, 9.818], [4.99, 3.01, 9.824], [2.608, 2.962, 9.845], [1.322, 5.038, 9.874], [1.284, 0.652, 9.876], [-0.015, 2.914, 9.896], [6.345, 0.684, 9.894], [3.784, 0.764, 9.922], [1.419, 2.142, 11.108], [-0.092, 5.669, 11.103], [5.551, 1.883, 11.254], [3.602, 5.169, 11.683], [-0.245, 2.921, 12.858], [3.559, 2.931, 12.833], [-2.036, 6.308, 12.856], [1.67, 6.303, 12.855], [-2.072, 4.082, 14.154], [1.65, 4.074, 14.172], [-0.187, 0.804, 14.226], [3.569, 0.84, 14.237], [-2.084, 6.245, 15.538], [-0.208, 2.987, 15.55], [1.683, 6.252, 15.517], [3.572, 3.025, 15.52], [-0.199, 5.166, 16.864], [1.693, 1.904, 16.856], [3.571, 5.177, 16.86], [5.455, 1.903, 16.855], [-2.093, 6.264, 18.196], [-0.199, 2.986, 18.194], [1.684, 6.266, 18.191], [3.574, 2.995, 18.194], [-2.083, 4.081, 19.526], [-0.208, 0.806, 19.535], [1.687, 4.09, 19.534], [3.569, 0.812, 19.529], [-2.083, 6.254, 20.872], [-0.2, 2.986, 20.842], [1.656, 6.279, 20.871], [3.593, 2.988, 20.853]]}, "structure_relaxed_in_r2scan": {"lattice_angstrom": [[7.553, 0.0, 0.0], [-3.777, 6.541, 0.0], [-1.119, 0.913, 38.387]], "species": ["Sb", "Sb", "Sb", "Sb", "Ni", "Ni", "Ni", "Ni", "Sb", "Sb", "Sb", "Sb", "O", "O", "O", "O", "O", "O", "O", "O", "O", "C", "C", "C", "C", "C", "C", "C", "C", "C", "C", "C", "C", "C", "C", "C", "C", "C", "C", "C", "C", "C", "C", "C", "C", "C", "C", "C", "C", "C", "C", "C", "C", "C", "C", "C", "C", "C", "C", "C", "C", "C", "C", "C", "C", "C", "C", "C", "C", "C", "C", "C", "C", "C", "C", "C", "C", "C", "C", "C", "C", "C", "C", "C", "C", "C", "C", "C", "C", "C", "C", "C", "C", "C", "C", "C", "C", "C", "C", "C", "C", "C", "C", "C", "C", "C", "C", "C", "C", "C", "C", "C", "C", "C", "C", "C", "C", "C", "C", "C", "C", "C", "C", "C", "C", "C", "C", "C", "C", "C", "C", "C", "C", "C", "C", "C", "C", "C", "C", "C", "C", "C", "C", "C", "C", "C", "C", "C", "C", "C", "C", "C", "C", "C", "C", "C", "C", "C", "C", "C", "C", "C", "C", "C", "C", "C", "C", "C", "C", "C", "C", "C", "C", "C", "C", "C", "C", "C", "C", "C", "C", "C", "C", "C", "C", "C", "C", "C", "C", "C", "C", "C", "C", "C", "C", "C", "C", "C", "C", "C", "C", "O", "O", "O", "O", "O", "O", "O", "O", "O", "Sb", "Sb", "Sb", "Sb", "Ni", "Ni", "Ni", "Ni", "Sb", "Sb", "Sb", "Sb", "Ni", "Ni", "Ni", "Ni", "Sb", "Sb", "Sb", "Sb", "Ni", "Ni", "Ni", "Ni", "Sb", "Sb", "Sb", "Sb", "Ni", "Ni", "Ni", "Ni"], "cartesian_positions_angstrom": [[4.707, 4.284, -16.262], [2.843, 1.023, -16.27], [0.949, 4.245, -16.197], [6.629, 1.034, -16.127], [-0.974, 5.37, -14.915], [0.994, 2.081, -14.877], [4.671, 2.185, -14.854], [2.898, 5.323, -14.877], [0.979, 6.456, -13.714], [-2.676, 6.545, -13.361], [-1.232, 3.481, -13.201], [2.639, 3.037, -13.202], [4.988, 4.397, -11.977], [2.558, 0.017, -11.962], [1.252, 2.173, -11.937], [0.045, 4.372, -11.952], [3.831, 2.156, -11.919], [2.496, 4.463, -11.907], [7.436, 0.008, -11.889], [6.293, 2.073, -11.893], [5.07, 0.03, -11.864], [2.489, 0.018, -10.578], [-2.53, 4.372, -10.575], [1.251, 2.195, -10.554], [-0.018, 4.363, -10.57], [3.761, 2.19, -10.547], [1.23, 6.552, -10.534], [2.498, 4.377, -10.54], [-0.02, 0.01, -10.534], [-1.273, 2.185, -10.532], [-1.263, 5.091, -10.041], [1.253, 0.733, -10.027], [5.03, 2.916, -10.021], [3.777, 5.085, -10.018], [0.001, 2.909, -10.019], [3.761, 0.728, -10.018], [2.516, 2.912, -10.021], [1.244, 5.086, -10.015], [6.287, 0.728, -9.994], [-1.265, 5.09, -8.492], [5.031, 2.914, -8.484], [3.775, 5.086, -8.484], [1.251, 0.732, -8.487], [-0.003, 2.908, -8.485], [3.767, 0.729, -8.484], [1.248, 5.09, -8.482], [2.512, 2.911, -8.482], [6.286, 0.728, -8.472], [-2.521, 5.817, -7.969], [-0.007, 5.817, -7.966], [-0.004, 1.455, -7.961], [-1.259, 3.635, -7.969], [5.029, 1.458, -7.963], [1.254, 3.635, -7.962], [3.775, 3.635, -7.964], [2.516, 5.811, -7.964], [2.514, 1.454, -7.965], [-0.0, 1.454, -6.423], [-2.519, 5.813, -6.426], [-0.004, 5.817, -6.425], [-1.264, 3.636, -6.426], [5.032, 1.453, -6.423], [1.258, 3.636, -6.422], [3.774, 3.635, -6.424], [2.515, 5.815, -6.424], [2.511, 1.454, -6.425], [-2.521, 4.361, -5.91], [7.552, -0.001, -5.911], [6.293, 2.182, -5.912], [2.518, 4.363, -5.909], [3.773, 2.18, -5.912], [-0.003, 4.362, -5.913], [2.514, 0.0, -5.911], [1.256, 2.182, -5.906], [5.033, -0.002, -5.911], [-3.776, 6.541, -4.369], [5.037, 4.36, -4.37], [2.518, 4.358, -4.369], [6.293, 2.183, -4.371], [3.776, 2.182, -4.37], [1.256, 2.18, -4.366], [2.517, -0.002, -4.371], [-0.002, 4.364, -4.37], [5.033, 0.002, -4.371], [5.035, 2.907, -3.854], [3.777, 5.087, -3.855], [6.293, 0.728, -3.856], [-0.002, 2.909, -3.855], [-1.261, 5.088, -3.852], [1.261, 0.727, -3.854], [2.515, 2.905, -3.854], [1.26, 5.09, -3.856], [3.774, 0.728, -3.855], [5.036, 2.907, -2.313], [3.777, 5.088, -2.313], [6.294, 0.727, -2.313], [0.0, 2.907, -2.313], [-1.259, 5.088, -2.313], [1.259, 0.727, -2.313], [2.518, 2.907, -2.313], [1.259, 5.088, -2.313], [3.777, 0.727, -2.313], [-1.259, 3.634, -1.799], [-2.518, 5.814, -1.799], [0.0, 1.454, -1.799], [1.259, 3.634, -1.799], [0.0, 5.814, -1.799], [2.518, 1.454, -1.799], [3.777, 3.634, -1.799], [2.518, 5.814, -1.799], [5.036, 1.454, -1.799], [-1.259, 3.634, -0.257], [-2.518, 5.814, -0.257], [0.0, 1.454, -0.257], [1.259, 3.634, -0.257], [0.0, 5.814, -0.257], [2.518, 1.454, -0.257], [3.777, 3.634, -0.257], [2.518, 5.814, -0.257], [5.036, 1.454, -0.257], [0.0, 4.361, 0.257], [-1.259, 6.541, 0.257], [1.259, 2.18, 0.257], [2.518, 4.361, 0.257], [1.259, 6.541, 0.257], [3.777, 2.18, 0.257], [5.036, 4.361, 0.257], [0.0, 0.0, 0.257], [-1.259, 2.18, 0.257], [0.0, 4.361, 1.799], [-1.259, 6.541, 1.799], [1.259, 2.18, 1.799], [2.518, 4.361, 1.799], [1.259, 6.541, 1.799], [3.777, 2.18, 1.799], [5.036, 4.361, 1.799], [0.0, 0.0, 1.799], [-1.259, 2.18, 1.799], [1.259, 5.088, 2.313], [3.777, 0.727, 2.313], [2.518, 2.907, 2.313], [3.777, 5.088, 2.313], [6.294, 0.727, 2.313], [5.036, 2.907, 2.313], [-1.259, 5.088, 2.313], [1.259, 0.727, 2.313], [0.0, 2.907, 2.313], [1.26, 5.089, 3.854], [3.778, 0.727, 3.855], [2.517, 2.911, 3.855], [3.774, 5.088, 3.855], [6.292, 0.729, 3.853], [5.032, 2.908, 3.854], [-1.262, 5.09, 3.854], [1.258, 0.728, 3.855], [-0.002, 2.91, 3.853], [1.257, 3.635, 4.367], [2.516, 5.818, 4.369], [-1.261, 3.635, 4.365], [2.519, 1.455, 4.368], [0.0, 5.814, 4.367], [3.776, 3.635, 4.373], [-2.521, 5.815, 4.369], [-0.002, 1.455, 4.366], [5.036, 1.455, 4.37], [1.259, 3.631, 5.905], [-2.52, 5.821, 5.908], [3.768, 3.632, 5.913], [2.52, 1.453, 5.909], [-1.26, 3.637, 5.904], [-0.002, 1.457, 5.906], [2.518, 5.82, 5.911], [0.002, 5.815, 5.909], [5.036, 1.451, 5.91], [5.034, 4.361, 6.415], [3.783, 2.173, 6.43], [0.006, 4.358, 6.421], [2.511, 4.366, 6.423], [1.261, 2.177, 6.424], [3.776, 6.548, 6.428], [-1.258, 2.18, 6.428], [2.524, -0.001, 6.43], [1.261, 6.54, 6.434], [5.035, 4.36, 7.937], [2.511, 4.362, 7.956], [0.003, 4.356, 7.955], [3.781, 2.171, 7.965], [-0.004, 0.011, 7.964], [1.265, 2.179, 7.961], [2.525, -0.002, 7.969], [-1.253, 2.181, 7.968], [5.038, 0.002, 7.982], [-1.248, 5.068, 8.47], [5.053, 2.903, 8.479], [2.538, 2.902, 8.485], [3.787, 5.087, 8.476], [0.025, 2.897, 8.495], [1.276, 0.719, 8.492], [1.266, 5.078, 8.511], [6.309, 0.731, 8.528], [3.793, 0.715, 8.516], [3.82, 5.084, 9.81], [-1.343, 5.002, 9.83], [4.997, 3.017, 9.831], [2.603, 2.956, 9.853], [1.296, 5.04, 9.895], [1.28, 0.644, 9.869], [-0.003, 2.896, 9.872], [6.338, 0.708, 9.911], [3.792, 0.759, 9.923], [1.423, 2.125, 11.136], [-0.129, 5.682, 11.144], [5.536, 1.925, 11.314], [3.553, 5.227, 11.659], [-0.225, 2.984, 12.836], [3.536, 2.987, 12.809], [-2.063, 6.371, 12.821], [1.642, 6.357, 12.854], [-2.079, 4.13, 14.092], [1.632, 4.125, 14.145], [-0.199, 0.863, 14.204], [3.542, 0.892, 14.202], [-2.09, 6.272, 15.499], [-0.224, 3.04, 15.514], [1.674, 6.301, 15.484], [3.576, 3.072, 15.478], [-0.201, 5.204, 16.829], [1.691, 1.944, 16.809], [3.57, 5.214, 16.826], [5.459, 1.945, 16.825], [-2.091, 6.301, 18.163], [-0.183, 3.02, 18.164], [1.696, 6.294, 18.162], [3.575, 3.032, 18.166], [-2.066, 4.108, 19.499], [-0.198, 0.836, 19.505], [1.705, 4.119, 19.518], [3.587, 0.846, 19.49], [-2.052, 6.277, 20.836], [-0.192, 3.006, 20.819], [1.682, 6.319, 20.852], [3.641, 2.996, 20.84]]}}], "notes_on_the_results": {"notes": ["the search could add or remove atoms at the chemical potentials given, as if from a reservoir, and the interface energy includes what that gained; had the two crystals been their only source, with pure elements left over, the same cells would give −1.16 J/m², or less if those elements reacted in turn"]}, "run_times": ["structure search with the learned potential PET-MAD, 2 runs (187 to 242 atoms): 1,314 to 1,318 s each on 16 vCPUs (AMD EPYC, Intel Xeon).", "r²SCAN relaxation in our DFT code, 2 runs (187 to 242 atoms): 152 to 621 s each on 16 vCPUs (AMD EPYC, Intel Xeon).", "r²SCAN single point in our DFT code, 2 runs (187 to 242 atoms): 1,633 to 2,870 s each on 16 vCPUs (Intel Xeon)."]}